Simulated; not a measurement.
{"formula": "Ti5TaSn2", "space_group": "P-4m2", "property": "magnetic ground state among collinear orders", "method": {"name": "r²SCAN", "program": "dft", "known_error": "On metals with no moment on V to Ni or in an f shell in our tests, it told rightly whether a magnet has a net moment or is an antiferromagnet in 4 of 7, gave moments to 7 of 18 that have no magnetic order, and made weak magnets' moments several times too large. Its competing phases and elements may have used any of our builds. Put on one zero, their energies agreed within 0.13 meV per atom in nine of ten, but about one magnetic run in fifty ended in another state."}, "notes": ["The moments are spins alone, and a site's is that within a sphere whose radius is about 0.4 of its atom's shortest bond.", "A label such as Ti1 counts that element's sites, in the structure's order.", "The values with spin–orbit coupling rest on a further run, with no atom moved and the spins started along c. All the others leave it out.", "The polarisation is averaged over about 0.1 eV.", "r²SCAN can give a metal moments that are too large, or that the real one lacks, and can choose the wrong order."], "caution": "Some of these results are doubtful; see the notes after them.", "values": {"magnetic_order": "ferromagnetic", "kind_of_order_is_decided_in_this_method": true, "net_moment_μB_per_formula_unit": 4.73, "magnetisation_T": 0.38, "site_moments_μB": {"Ti1": 0.51, "Ti2": 0.73, "Ta": -0.09}, "spin_polarisation_at_fermi_level_percent": 28, "with_spin_orbit": {"sizes_of_spin_moments_μB": {"Ti": {"from": 0.5, "to": 0.72}}, "net_spin_moment_μB_per_formula_unit": 4.66}, "without_it_on_the_same_k_points": {"sizes_of_spin_moments_μB": {"Ti": {"from": 0.5, "to": 0.72}}, "net_spin_moment_μB_per_formula_unit": 4.67}, "list_of_orders": [{"order": "parallel spins", "energy_meV_per_magnetic_atom": 0}, {"order": "spins opposed in none of the Ti2–Ti2 pairs at 2.62 Å, none at 2.65 Å, all at 3.14 Å and none of the Ti1–Ti2 pairs at 3.24 Å", "energy_meV_per_magnetic_atom": 14.2}, {"order": "spins opposed in all of the Ti2–Ti2 pairs at 2.62 Å, none at 2.65 Å and all at 3.14 Å (0.7 μB on only 4/5 of the Ti)", "energy_meV_per_magnetic_atom": 18.1}]}, "structure": {"cell": {"a": 5.268, "c": 5.248}, "sites": [["Ti", "1a", 0, 0, 0], ["Ti", "4k", 0.2484, 0.5, 0.2605], ["Ta", "1d", 0, 0, 0.5], ["Sn", "2g", 0, 0.5, 0.7559]], "relaxed_in": "r²SCAN", "starting_structure": "a calculated one from the Open Quantum Materials Database"}, "ground_state": {"method": "r²SCAN", "program": "dft", "energy_above_hull_meV_per_atom": 36}, "notes_on_the_results": {"notes": ["By their coarse meshes of k-points, the list's energies can be several meV off.", "This is the lowest state found from 14 collinear starts. The list's distances and energies, per Ti, are from rougher runs with fewer k-points, on the structure relaxed from parallel spins. With the two compared states relaxed and with the full k-points, the best other state lies 12.6 meV per Ti higher. The list leaves out further states, from +21 up."]}}